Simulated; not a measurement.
{"formula": "KBO2", "space_group": "R-3c", "property": "large polarons", "method": {"name": "r²SCAN, by Fröhlich's model and Feynman's solution of it, from the band masses, the Born charges and the vibrations at Γ", "program": "dft", "known_error": "In our tests on six simple semiconductors and halides, the electrons' coupling lay within 20% of the value that follows from measurements in five (listed by Devreese, arXiv:cond-mat/0004497) and was half of it in CuCl (whose measured phonon we took from memory), and holes, edges of d or f bands and compounds of Pb, Bi or Po weren't tested."}, "notes": ["Masses are in electron masses, at the polar phonons' energy from each band edge, and α is the Fröhlich coupling. The model leaves out short-range forces, which can trap a carrier whatever its α.", "Here k is in the reciprocal vectors of the cell that is given.", "The remaining notes are on the crystal's structure and ground state.", "The gap in r²SCAN is typically 20 to 30% too narrow, by our tests."], "structure": {"cell": {"a": 12.755, "c": 7.241}, "sites": [["K", "18e", 0.4391, 0, 0.25], ["B", "18e", 0.1132, 0, 0.25], ["O", "18e", 0.2163, 0, 0.25], ["O", "18e", 0.8917, 0, 0.25]], "relaxed_in": "r²SCAN", "starting_structure": "a measured one from the Crystallography Open Database"}, "values": {"electron_frohlich_coupling": 3.52, "electron_polaron_binding_meV": 167, "electron_polaron_mass_m_e": 1.3, "hole_frohlich_coupling": 8.2, "hole_polaron_binding_meV": null, "hole_polaron_mass_m_e": null, "mean_longitudinal_polar_phonon_meV": 45}, "ground_state": {"method": "r²SCAN", "program": "dft", "energy_above_hull_meV_per_atom": 0, "magnetic_order": "none"}, "notes_on_the_results": {"notes": ["ε∞ is 2.32 and ε₀ is 5.41, and 1/ε∞ − 1/ε₀, as a mean over directions, is 0.246. The longitudinal polar modes that screen most lie between 18 and 185 meV. One mean stands for them only roughly.", "Electrons, at Γ: the conductivity mass is 0.57, and α uses ⟨√m⟩² = 0.58. Summed over the polar modes, α is 3.52, and with a mean phonon of 45 meV the length √(ħ/2mω) is 12.0 Å. The polaron is bound by 167 meV, and its mass is 1.3.", "Holes, at Γ: the conductivity mass is 2.6, and α uses ⟨√m⟩² = 3.0. Summed over the polar modes, α is 8.20, and with a mean phonon of 43 meV the length √(ħ/2mω) is 5.4 Å. The polaron is bound by 435 meV, and its mass is 200. With the band's anisotropy, the coupling is taken to add to the polaron's mass as α = 9.30 would in a round band. By direction and band, the masses run from about 1.9 to 9.6 or more, so one mass stands for them only roughly. The polaron's binding and mass count as no value, since so strongly coupled a carrier may well trap itself and hop, which a large polaron's model doesn't describe. Another valley at a point near k = (0, 0.98, 0.05), 0.13 eV further from the gap, is left out."]}, "run_times": {"this_property": ["r²SCAN DFPT Γ-point phonons, permittivity and Born charges with their ground state (24 atoms, 28 k-points, further k-points of its own for the field's response): 2.1 min on 4 vCPUs (Intel Xeon 6975P-C).", "r²SCAN single point with band energies (24 atoms, 28 k-points, bands at 56 k-points): 18 s on 16 vCPUs (Intel Xeon).", "r²SCAN single point with band energies, 3 runs (24 atoms, 28 k-points): from 14 s (bands at 6 k-points) to 20 s (bands at 12 k-points) on 4 vCPUs (Intel Xeon), summing to 52 s.", "Together these used 17 vCPU-minutes."]}}